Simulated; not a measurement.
{"formula": "Ca2FeO3Cl", "space_group": "P4/nmm", "property": "surface energy and band edges", "of": {"face": "(1 0 1)", "termination": "O, with Fe at 0.09 Å beneath it as cut"}, "method": {"name": "r²SCAN+U (U = 2.5 eV on Fe) on a slab, with HSE06 for the band edges that are marked so", "program": "dft", "known_error": "Magnets with a gap are untested, and on ten faces of other crystals ionisation energies were on average 0.8 eV too low in r²SCAN and 0.4 eV off in HSE06, and up to 1.7 and 1.1 too low. No slab in those tests had a U."}, "notes": ["The slab was started in the crystal's magnetic order, and no other was tried at the face.", "The band edges are the crystal's own, and leave out the face's states in the gap.", "The moments are sizes, for each element's outermost atoms, however deep those lie. Each is within a sphere whose radius is about 0.4 of its atom's shortest bond, so a change in that bond at the face changes the value by that alone.", "The cut parts a slightly buckled plane of atoms, and a face that ends in the whole plane can have very different values.", "The cut breaks 14.6 Ca–O (2.42 to 2.73 Å), 7.3 Ca–Cl (2.94 Å), 3.7 Fe–Cl (2.97 Å) and 3.7 Fe–O (1.95 Å) bonds per nm², for the two new faces together.", "With a U, the d or f electrons at a face may have several states, and no other was sought.", "The slab is bare and stoichiometric. A learned potential (PET-OMat) chose its cut and starting positions, from which r²SCAN+U relaxed it, with its middle held. A reconstruction may have been missed.", "The remaining notes are on the crystal's structure and ground state.", "In our tests on oxides, the gap in r²SCAN with a U missed measured ones by 0.5 eV on average, and was about as often too wide as too narrow.", "r²SCAN+U can choose the wrong magnetic order, or give one to a crystal that really has none."], "caution": "Some of these results are doubtful; see the notes after them.", "structure": {"origin_choice": 2, "cell": {"a": 3.831, "c": 13.763}, "sites": [["Ca", "2c", 0.25, 0.25, 0.0934], ["Ca", "2c", 0.25, 0.25, 0.3376], ["Fe", "2c", 0.25, 0.25, 0.7945], ["O", "2c", 0.25, 0.25, 0.932], ["O", "4f", 0.75, 0.25, 0.2302], ["Cl", "2c", 0.25, 0.25, 0.5791]], "relaxed_in": "r²SCAN+U (U = 2.5 eV on Fe)", "starting_structure": "a measured one from the Crystallography Open Database", "slab": {"atoms": 140, "thickness_A": 18.5, "surface_cell": {"a": 7.66, "b": 14.79, "gamma": 75.0}}}, "values": {"surface_energy_J_per_m2": 0.8, "ionisation_energy_eV": 5.48, "electron_affinity_eV": 2.66, "ionisation_energy_hse06_eV": 6.07, "electron_affinity_hse06_eV": 2.2, "gap_at_face_eV": 2.26, "filled_surface_states_above_valence_top_eV": 0.25, "empty_surface_states_below_conduction_bottom_eV": 0.31, "tensile_surface_stress_averaged_over_directions_N_per_m": 1.9, "outer_atoms_move_out_from_slab_middle_A": {"O": 0.01}, "moment_within_spheres_of_topmost_atoms_μB": {"Fe": 3.69}, "their_moment_within_spheres_in_the_crystal_μB": {"Fe": 3.77}}, "ground_state": {"method": "r²SCAN+U", "program": "dft", "energy_above_hull_meV_per_atom": 6, "magnetic_order": "antiferromagnetic"}, "notes_on_the_results": {"notes": ["Relaxed in a learned potential, the crystal itself gains a little by distorting, which may have lowered this surface energy by up to 0.05 J/m²."]}, "run_times": {"this_property": ["The learned potential PET-OMat, first guess at the structure, which DFT may not use (28 atoms): 9 s on 4 vCPUs (Intel Xeon).", "The learned potential PET-OMat, screening and relaxations of candidate slabs, 6 runs: from 11 s (at most 96 atoms) to 8.2 min (at most 200 atoms, 9 faces) on 16 vCPUs, summing to 17 min.", "r²SCAN+U relaxation in a fixed cell, 8 runs (6 k-points, spin-polarised, cell with vacuum): from 81 s (84 atoms, 6 steps) to 8.4 min (168 atoms, 8 steps) on 16 vCPUs (AMD EPYC), summing to 36 min.", "r²SCAN+U single point, 15 runs (spin-polarised): from 13 s (28 atoms, 42 k-points) to 4.5 min (168 atoms, 6 k-points, cell with vacuum) on 16 vCPUs (AMD EPYC), summing to 26 min.", "r²SCAN+U single point with band energies, 4 runs (6 k-points, bands at 17 k-points, spin-polarised, cell with vacuum): from 7.5 min (140 atoms) to 14 min (168 atoms) on 16 vCPUs (AMD EPYC), summing to 43 min.", "r²SCAN+U single point with band energies (28 atoms, 16 k-points, bands at 1 k-point, spin-polarised): 20 s on 4 vCPUs (AMD EPYC).", "HSE06 single point with band energies (28 atoms, 16 k-points, bands at 1 k-point, spin-polarised): 32 s on 16 vCPUs (AMD EPYC).", "HSE06 single point, 4 runs (2 k-points, spin-polarised, cell with vacuum): from 3.8 min (84 atoms) to 6.0 min (112 atoms) on 16 vCPUs (AMD EPYC), summing to 19 min.", "Together these used 38 vCPU-hours.", "These runs were for 4 cuts of its faces together."]}}